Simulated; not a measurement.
{"formula": "Rb2CrAs2", "space_group": "Ibam", "property": "orbital make-up of the electronic states", "method": {"name": "r²SCAN+rVV10, with Löwdin's projections of the states", "program": "our DFT code", "known_error": "In our tests on 61 crystals, our DFT code and VASP agreed within 0.05 eV on a centre and 1 point on a share nine times in ten, but another choice of orbitals often changes a share by 10 to 60% of itself, and typically moves a centre by 0.1 eV, or by 0.3 for an early metal's d and 0.7 for a metal's p."}, "notes": ["Our DFT code projects the states on free atoms' orbitals, made orthogonal by Löwdin's method, and our own script averages over energy, so counts and shares are approximate.", "A shell's centre is the mean energy of the middle 80% of its filled states, over all its element's atoms, and its marks are the means around their 10% and 90% points. Its count includes its share of the bonds, so a formally empty shell has one too.", "Energies are from the Fermi level, and states are counted down to −17 eV. A shell may have gaps between its marks, so its centre is a mean and needn't be a level. Weight in a distant band can pull a mark far out, and the centre too.", "Densities of states are of both spins, and are converged to about 5%, except beside narrow peaks and in dips. Those at the Fermi level are averaged over about 0.1 eV, so beside a steep edge they take in its tail.", "The empty d shell of Rb isn't projected on, though those of Ca, Sr and Ba are. So the other atoms' figures take in part of that weight, and can read up to about a fifth higher than they would beside one of those three.", "The rest of the states lies in shells that aren't named, such as most elements' outer s, or in no orbital, as between the atoms. Most metals' empty p shells aren't projected on, so their neighbours' counts and shares take in part of that weight.", "These states are calculated without spin–orbit coupling, which would split Rb 4p.", "The remaining notes are on the crystal's structure and ground state.", "r²SCAN puts the magnetic metals Cr, Fe and Co too low in energy beside many of their compounds, so one that has been made can seem unstable, most of all where that element is among its competing phases.", "r²SCAN+rVV10 can give a metal moments that are too large, or that the real one lacks, and can choose the wrong order."], "caution": "The crystal's structure or ground state is in some doubt; see the notes after the results.", "structure": {"cell": {"a": 7.346, "b": 13.675, "c": 6.394}, "sites": [["Rb", "8j", 0.1522, 0.3491, 0], ["Cr", "4a", 0, 0, 0.25], ["As", "8j", 0.1722, 0.0938, 0]], "relaxed_in": "r²SCAN+rVV10", "starting_structure": "a guess, made by putting other elements into another crystal's structure, and relaxing or resizing it with learned potentials"}, "values": {"filled_shells": {"Rb 4p": {"electrons_per_atom": 6.0, "centre_eV": -12.33, "lower_mark_eV": -12.6, "upper_mark_eV": -12.1}, "Cr 3d": {"electrons_per_atom": 4.9, "centre_eV": -2.32, "lower_mark_eV": -4.2, "upper_mark_eV": -1.0}, "As 4s": {"electrons_per_atom": 1.7, "centre_eV": -10.37, "lower_mark_eV": -11.3, "upper_mark_eV": -8.9}, "As 4p": {"electrons_per_atom": 4.1, "centre_eV": -2.28, "lower_mark_eV": -3.5, "upper_mark_eV": -1.1}}, "states_at_the_fermi_level_per_eV_per_atom": 0.69, "mean_states_per_eV_per_atom_in_ranges_from_the_fermi_level": {"−1.5 to 0 eV": 0.25, "−0.3 to 0 eV": 0.5, "0 to 0.3 eV": 0.63, "0 to 1.5 eV": 0.49}, "shares_at_the_fermi_level_percent": {"As 4p": 63, "Cr 3d": 27, "the rest": 9}, "states_at_the_fermi_level_per_eV_per_atom_of_its_element": {"Cr 3d": 0.95, "As 4s": 0.006, "As 4p": 1.1}}, "ground_state": {"method": "r²SCAN+rVV10", "program": "our DFT code", "energy_above_hull_meV_per_atom": 46, "magnetic_order": "ferromagnetic", "kind_of_order_is_decided_in_this_method": false}, "notes_on_the_results": {"notes": ["Within 1.5 eV of the Fermi level the density of states, per eV and atom and averaged over about 0.1 eV, is highest (1.28) at the lower end of that range. Within 1.5 eV of the Fermi level it is lowest (0.081) at −1.10 eV.", "The remaining notes are on the crystal's structure and ground state.", "The magnetic order is undecided, since the lowest states are too close to rank with confidence."]}, "run_times": {"this_property": ["Our DFT code, r²SCAN+rVV10 single point with density of states (10 atoms, 6×6×6 k-mesh, 12×12×12 k-mesh for the density of states, spin-polarised): 2.6 min on 16 vCPUs (Intel Xeon)."]}}